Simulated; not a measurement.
{"formula": "Hf2Co2Zn3", "space_group": "C2/m", "property": "relaxed structure and formation energy", "method": {"name": "r²SCAN", "program": "dft", "known_error": "On magnetic metals in our tests, it missed measured formation enthalpies by 0.08 eV per atom and volumes by 2% on average. Its competing phases and elements may have used any of our builds. Put on one zero, their energies agreed within 0.13 meV per atom in nine of ten, but about one magnetic run in fifty ended in another state."}, "notes": ["A learned potential took the relaxation's first steps, and DFT finished it. No distortion of lower symmetry was looked for, except any that an order of spins or orbitals brings, so the crystal may be unstable against one.", "The values with spin–orbit coupling rest on a further run, with no atom moved and the spins started along c. All the others leave it out.", "The hull is built from a list of measured and predicted phases of these elements, in the same method. Most of those were relaxed by a learned potential and then loosely by DFT, which in a few left the potential's cell as it was.", "In our tests the cohesive energies of 22 transition metals missed by 0.4 eV per atom on average, and a compound carries its elements' errors in proportion.", "The states at the Fermi level are averaged over about 0.1 eV.", "A label such as Zn1 counts that element's sites, in the structure's order.", "The formation energy is relative to hcp Hf, ferromagnetic fcc Co (lower in r²SCAN than its usual form) and hcp Zn.", "Our list of phases has no other structure of this formula, so none was compared.", "r²SCAN puts the magnetic metals Cr, Fe and Co too low in energy beside many of their compounds, so one that has been made can seem unstable, most of all where that element is among its competing phases. In our tests, the formation energies of CoSb, Co₂P, Zr₂Co, HfCo₂, FeGe, FeSi and Cr₃Si lay about 0.1 to 0.2 eV per atom above measured ones, but those of Pt's alloys with Cr or Fe (CrPt₃, FePt, FePt₃ and Fe₃Pt) lay about as far below.", "r²SCAN can give a metal moments that are too large, or that the real one lacks, and can choose the wrong order."], "structure": {"cell": {"a": 9.038, "b": 4.011, "c": 5.988, "beta": 103.36}, "sites": [["Hf", "4i", 0.3764, 0, 0.6434], ["Co", "4i", 0.0926, 0, 0.655], ["Zn", "2a", 0, 0, 0], ["Zn", "4i", 0.2965, 0, 0.1227]], "relaxed_in": "r²SCAN", "before_relaxation": {"source": "a calculated one from the Alexandria database", "space_group": "C2/m", "cell": {"a": 9.298, "b": 3.689, "c": 6.4, "beta": 99.62}, "sites": [["Hf", "4i", 0.3765, 0, 0.6376], ["Co", "4i", 0.097, 0, 0.6497], ["Zn", "2a", 0, 0, 0], ["Zn", "4i", 0.305, 0, 0.1217]]}}, "values": {"formation_energy_eV_per_atom": -0.208, "energy_above_hull_meV_per_atom": 66, "cohesive_energy_eV_per_atom": 4.01, "band_gap_eV": 0.0, "states_at_fermi_level_per_eV_per_atom": 0.5, "unenhanced_sommerfeld_coefficient_mJ_per_K2_per_mol_of_atoms": 1.18, "density_g_per_cm3": 10.55, "volume_Å3_per_atom": 15.09, "magnetic_order": "antiferromagnetic", "kind_of_order_is_decided_in_this_method": true, "net_moment_μB_per_formula_unit": 0.0, "formation_energy_with_spin_orbit_eV_per_atom": -0.21, "band_gap_with_spin_orbit_eV": 0.0, "states_at_fermi_level_with_spin_orbit_per_eV_per_atom": 0.51, "dimensions_of_bonding": 3, "is_polar": false, "nearest_neighbours_Å": {"Co–Co": 2.19, "Co–Zn": 2.4, "Hf–Co": 2.58}, "neighbours": {"Hf": "5 Co (1 at 2.58, 2 at 2.74 and 2 at 2.79 Å), 7 Zn at 2.95 to 3.12 Å and 3 Hf (1 at 3.12 and 2 at 3.22 Å)", "Co": "1 Co at 2.19 Å, 4 Zn (1 at 2.40, 2 at 2.49 and 1 at 2.98 Å) and 5 Hf (1 at 2.58, 2 at 2.74 and 2 at 2.79 Å)", "Zn1": "2 Co at 2.40 Å, 6 Zn (2 at 2.61 and 4 at 2.93 Å) and 4 Hf at 2.95 Å [distorted cuboctahedron]", "Zn2": "3 Co (2 at 2.49 and 1 at 2.98 Å), 5 Zn (2 at 2.51, 1 at 2.61 and 2 at 2.93 Å) and 5 Hf at 2.96 to 3.12 Å"}, "lowest_mixture_of_other_formulas": [{"formula": "HfCoZn", "space_group": "Cmcm", "share_of_atoms": 0.805, "formation_energy_eV_per_atom": -0.308, "structure_is_from": "Alexandria"}, {"formula": "Hf5Zn39", "space_group": "C2/m", "share_of_atoms": 0.151, "formation_energy_eV_per_atom": -0.155, "structure_is_by_analogy": true}, {"formula": "Co2Zn3", "space_group": "P4_132", "share_of_atoms": 0.043, "formation_energy_eV_per_atom": -0.069, "structure_is_from": "our own calculations"}], "energy_above_that_mixture_meV_per_atom": 66}, "run_times": {"relaxation_and_ground_state": ["The learned potential PET-OMat, first guess at the structure, which DFT may not use (7 atoms): 10 s on 4 vCPUs (AMD EPYC).", "r²SCAN single point, 3 runs (7 atoms): from 15 s (100 k-points, spin-polarised) to 28 s (784 k-points) on 4 vCPUs (AMD EPYC), summing to 59 s.", "r²SCAN single point, 20 runs (spin-polarised): from 9 s (7 atoms, 484 k-points, light settings) to 57 s (14 atoms, 256 k-points, light settings) on 16 vCPUs (AMD EPYC), summing to 8.0 min.", "r²SCAN relaxation, 6 runs: from 11 s (7 atoms, 384 k-points, 7 steps) to 41 s (14 atoms, 200 k-points, spin-polarised, 13 steps) on 16 vCPUs (AMD EPYC), summing to 2.0 min.", "r²SCAN single point, 3 runs (spin-polarised, light settings): from 76 s (14 atoms, 242 k-points) to 3.0 min (14 atoms, 240 k-points) on 16 vCPUs (AMD EPYC), summing to 6.2 min.", "r²SCAN relaxation (14 atoms, 200 k-points, spin-polarised, 16 steps): 12 min on 16 vCPUs (AMD EPYC).", "r²SCAN single point with band energies (14 atoms, 486 k-points, bands at 306 k-points, spin-polarised): 76 s on 16 vCPUs (AMD EPYC).", "r²SCAN single point with density of states (14 atoms, 105 k-points, 840-point k-mesh for the density of states, spin-polarised): 29 s on 16 vCPUs (AMD EPYC).", "r²SCAN+SOC single point with density of states (14 atoms, 105 k-points, 840-point k-mesh for the density of states): 93 s on 16 vCPUs (AMD EPYC).", "Together these used 8.4 vCPU-hours."]}}